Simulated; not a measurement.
{"formula": "La5PdAu2", "space_group": "Pbam", "property": "Mössbauer parameters", "of": {"nucleus": "197Au"}, "method": {"name": "r²SCAN", "program": "dft", "known_error": "Those of linear gold(I) were 11 to 38% too small, and those of square-planar gold(III) up to 1.9 mm/s off, most of all where the measured one is near zero."}, "notes": ["Spin–orbit coupling is left out, which can move the gradients at and beside Au. In our tests it moved some heavy elements' by next to nothing, and Bi's in Bi₂Se₃ by over half.", "The line was fitted to shifts from −1.47 to +2.45 mm/s, so one outside that range may be further off."], "values": {"sites": {"Au": {"isomer_shift_mm_per_s": null, "quadrupole_splitting_mm_per_s": -3.24, "Vzz_1e21_V_per_m2": -29.1, "asymmetry": 0.55, "Vzz_axis": "along a"}}}, "structure": {"cell": {"a": 9.357, "b": 12.495, "c": 4.144}, "sites": [["La", "2a", 0, 0, 0], ["La", "4g", 0.1501, 0.2894, 0], ["La", "4h", 0.1859, 0.5805, 0.5], ["Pd", "2c", 0, 0.5, 0], ["Au", "4h", 0.0714, 0.821, 0.5]], "relaxed_in": "r²SCAN", "starting_structure": "a calculated one from the Alexandria database"}, "ground_state": {"method": "r²SCAN", "program": "dft", "energy_above_hull_meV_per_atom": 52, "magnetic_order": "none"}, "notes_on_the_results": {"notes": ["The parameters are for atoms at rest. Velocities are for the γ ray of 77.3 keV. The splitting has the sign of eQVzz, for the ground level's tabulated quadrupole moment Q of +547 mb (Stone, IAEA, INDC(NDS)-0833, 2021).", "At Au the isomer shift comes out as +7.08 mm/s.", "By Löwdin's projections in the DFT code, Au's d orbitals hold 9.56 electrons, and dxy + dx²−y² − (dxz + dyz)/2 − dz² is 0.00, with z along the axis of Vzz. These counts move charge from anions to cations, so they compare only between sites with like neighbours, and to about 0.03 electron. A positive imbalance makes Vzz more positive, but uneven p orbitals, which aren't counted, often outweigh it.", "The isomer shift is against a source in Pt, from the density at the nucleus by a straight line that is fitted to the measured shifts of 12 sites. It misses those by nearly a fifth of their range, so the shift isn't given as a value."]}, "run_times": {"this_property": ["r²SCAN single point with electric field gradients (16 atoms, 400 k-points): 5.9 min on 4 vCPUs (Intel Xeon).", "r²SCAN single point with electric field gradients on a coarser k-mesh as a check (16 atoms, 192 k-points): 4.8 min on 4 vCPUs (Intel Xeon).", "r²SCAN single point (16 atoms, 192 k-points): 38 s on 16 vCPUs (Intel Xeon).", "Together these used 53 vCPU-minutes."]}}